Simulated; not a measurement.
{"formula": "Zn2Cr5(PO4)6", "space_group": "P-1", "property": "orbital make-up of the electronic states", "method": {"name": "r²SCAN+U (U = 1 eV on Cr), with Löwdin's projections of the states", "program": "our DFT code", "known_error": "In our tests on eleven compounds of Cr to Ni, VASP's U, which acts on other orbitals than our DFT code's, gave the d states 1 to 9 points more of the valence edge, in one made the lowest empty state another band's, and moved the d states' centre up by up to 0.4 eV and the anion's p down by up to 0.6 in the five where those were compared, while another choice of orbitals often changes a share by 10 to 60% of itself."}, "notes": ["Our DFT code projects the states on free atoms' orbitals, made orthogonal by Löwdin's method, and our own script averages over energy, so counts and shares are approximate.", "A shell's centre is the mean energy of the middle 80% of its filled states, over all its element's atoms, and its marks are the means around their 10% and 90% points. Its count includes its share of the bonds, so a formally empty shell has one too.", "What a shell has below the lowest energy that is counted, as in the 2s bands of N, O and F, is left out, so its count can be short.", "In our tests against measurement (in arXiv:1505.05245 and arXiv:2007.11150), r²SCAN put the d states of Zn and Cd 1.6 to 3.2 eV too high.", "Energies are from the valence-band top, and states are counted down to −12 eV, or −17 for Zn 3d. A shell may have gaps between its marks, so its centre is a mean and needn't be a level. Weight in a distant band can pull a mark far out, and the centre too.", "The U lowers the filled states of the shell that it acts on and raises the empty ones, so these figures depend on its size.", "The shares of the highest filled and the lowest empty state are means over any states that are degenerate with them. Those within 0.3 eV can differ, since a flatter band nearby can outweigh that state.", "The rest of the states lies in shells that aren't named, such as most elements' outer s, or in no orbital, as between the atoms. Most metals' empty p shells aren't projected on, so their neighbours' counts and shares take in part of that weight.", "The remaining notes are on the crystal's structure and ground state.", "In our tests on oxides, the gap in r²SCAN with a U missed measured ones by 0.5 eV on average, and was about as often too wide as too narrow.", "r²SCAN+U can choose the wrong magnetic order, or give one to a crystal that really has none."], "caution": "The crystal's structure or ground state is in some doubt; see the notes after the results.", "structure": {"cell": {"a": 6.3, "b": 7.856, "c": 9.326, "alpha": 105.62, "beta": 107.24, "gamma": 101.9}, "sites": [["Zn", "2i", 0.2944, 0.8082, 0.3012], ["Cr", "1a", 0, 0, 0], ["Cr", "2i", 0.0433, 0.7119, 0.522], ["Cr", "2i", 0.3793, 0.4555, 0.1066], ["P", "2i", 0.0986, 0.5993, 0.8348], ["P", "2i", 0.2216, 0.1486, 0.762], ["P", "2i", 0.4007, 0.2356, 0.3702], ["O", "2i", 0.0157, 0.1926, 0.6552], ["O", "2i", 0.0769, 0.5513, 0.6568], ["O", "2i", 0.1273, 0.7977, 0.9172], ["O", "2i", 0.1184, 0.5294, 0.1579], ["O", "2i", 0.2029, 0.9473, 0.6959], ["O", "2i", 0.2161, 0.1987, 0.9346], ["O", "2i", 0.2542, 0.2946, 0.4655], ["O", "2i", 0.2889, 0.0319, 0.2554], ["O", "2i", 0.316, 0.5453, 0.92], ["O", "2i", 0.3581, 0.7419, 0.502], ["O", "2i", 0.4424, 0.3567, 0.2729], ["O", "2i", 0.4547, 0.2711, 0.7684]], "relaxed_in": "r²SCAN+U (U = 1 eV on Cr)", "starting_structure": "a calculated one from the Materials Project"}, "values": {"filled_shells": {"Zn 3d": {"electrons_per_atom": 9.9, "centre_eV": -6.77, "lower_mark_eV": -8.3, "upper_mark_eV": -4.8}, "Cr 3d": {"electrons_per_atom": 4.1, "centre_eV": -4.04, "lower_mark_eV": -8.0, "upper_mark_eV": -1.2}, "P 3p": {"electrons_per_atom": 1.0, "centre_eV": -8.04, "lower_mark_eV": -9.5, "upper_mark_eV": -4.7}, "O 2p": {"electrons_per_atom": 5.1, "centre_eV": -5.86, "lower_mark_eV": -9.5, "upper_mark_eV": -3.2}}, "shares_within_0.3_eV_of_the_valence_band_top_percent": {"Cr 3d": 79, "O 2p": 14, "P 3p": 1, "the rest": 6}, "shares_within_0.3_eV_of_the_conduction_band_bottom_percent": {"Cr 3d": 72, "O 2p": 15, "P 3p": 2, "the rest": 12}, "shares_of_the_highest_filled_state_percent": {"Cr 3d": 79, "O 2p": 14, "P 3p": 1, "the rest": 6}, "shares_of_the_lowest_empty_state_percent": {"Cr 3d": 73, "O 2p": 13, "P 3p": 2, "the rest": 12}}, "ground_state": {"method": "r²SCAN+U", "program": "our DFT code", "energy_above_hull_meV_per_atom": 0, "magnetic_order": "antiferromagnetic"}, "notes_on_the_results": {"notes": ["The remaining notes are on the crystal's structure and ground state.", "The electrons with a U may settle in several states, and this is the lowest that a search found in this cell."]}, "run_times": {"this_property": ["Our DFT code, r²SCAN+U single point with density of states (74 atoms, 45 k-points, 216-point k-mesh for the density of states, spin-polarised): 8.9 min on 16 vCPUs (AMD EPYC)."]}}